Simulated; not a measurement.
{"formula": "Sr2CaPt4Zn3", "space_group": "P-4m2", "property": "plasma frequency and Fermi velocity", "method": {"name": "r²SCAN", "program": "The DFT code and BoltzTraP2 26.3.1", "known_error": "In our tests on 28 metals, its plasma frequencies missed the measured ones by 13% in the median and were mostly too high, most of all in the magnets Fe and FeSn, at 1.7 and 2.6 times the measured."}, "notes": ["BoltzTraP2 interpolated the bands from 105 irreducible k-points. The sums over the Fermi surface are at 300 K, without spin–orbit coupling. The plasma frequency is Drude's, unscreened. All electrons are taken to have one mean free path λ, which isn't calculated. Correlations that make electrons heavier are left out."], "structure": {"cell": {"a": 4.311, "c": 11.243}, "sites": [["Sr", "2g", 0, 0.5, 0.2732], ["Ca", "1a", 0, 0, 0], ["Pt", "1c", 0.5, 0.5, 0.5], ["Pt", "1d", 0, 0, 0.5], ["Pt", "2g", 0, 0.5, 0.8449], ["Zn", "1b", 0.5, 0.5, 0], ["Zn", "2g", 0, 0.5, 0.6195]], "relaxed_in": "r²SCAN", "starting_structure": "a calculated one from the Alexandria database"}, "values": {"plasma_frequency_eV": 3.79, "rms_fermi_velocity_1e5_m_per_s": 5.18, "resistivity_times_mean_free_path_1e-16_ohm_m2": 21.7, "lowest_plasma_frequency_eV": 3.76, "highest_plasma_frequency_eV": 3.85, "resistivity_times_mean_free_path_along_best_axis_1e-16_ohm_m2": 19.8, "resistivity_times_mean_free_path_along_worst_axis_1e-16_ohm_m2": 22.8}, "ground_state": {"method": "r²SCAN", "program": "dft", "energy_above_hull_meV_per_atom": 77, "magnetic_order": "none"}, "notes_on_the_results": {"notes": ["The plasma frequency is 3.76 eV in the ab plane and 3.85 along c, with a root mean square of 3.79. On their own k-mesh, these sums have 0.43 states per eV and atom at the Fermi level.", "The resistivity times λ is 22.8 × 10⁻¹⁶ Ω m² in the ab plane and 19.8 along c, with a harmonic mean of 21.7.", "The remaining notes are on the crystal's structure and ground state.", "Spin–orbit coupling takes the ground state's density of states at the Fermi level from 0.40 to 0.32 per eV per atom."]}, "run_times": {"this_property": ["r²SCAN single point with band energies (10 atoms, 256 k-points, bands at 50 k-points): 43 s on 4 vCPUs (Intel Xeon).", "r²SCAN single point with band energies, 2 runs (10 atoms, 256 k-points): 14 s (bands at 105 k-points) and 31 s (bands at 320 k-points) on 16 vCPUs (AMD EPYC).", "BoltzTraP2, band interpolation and Boltzmann transport, 2 runs (10 atoms, 8 bands): 13 s (105 irreducible k-points) and 14 s (50 irreducible k-points) on 4 vCPUs (AMD EPYC).", "Together these used 17 vCPU-minutes."]}}